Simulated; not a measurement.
{"formula": "Ca2MgSbAs", "space_group": "Cmc2_1", "property": "electronic permittivity and Born charges", "method": {"name": "HSE06 perturbation theory, with the ions held, on the structure from r²SCAN+rVV10", "program": "dft", "known_error": "In our tests of HSE06 on 19 crystals without moments, the electronic permittivity was typically 2% from the measured one, and at worst 35% too low."}, "notes": ["The indices and the reflectance, at normal incidence, hold well below the gap and above the vibrations, and the polarisability is by Clausius and Mossotti's relation. A single permittivity is a mean over directions, and the single index and the reflectance follow from the mean electronic permittivity. The principal indices are listed lowest first, and the birefringence is their spread.", "Tensors have x along a and y in the plane of a and b, and a Born tensor is that of the atom at its site's listed position, with a row for each direction of the field. An element's sites are numbered in the structure's order.", "The structure's stability wasn't tested in HSE06.", "The values leave out spin–orbit coupling.", "The remaining notes are on the crystal's structure and ground state.", "The gap in r²SCAN+rVV10 is typically 20 to 30% too narrow, by our tests.", "With spin–orbit coupling a gap in r²SCAN+rVV10 is usually too narrow, so it needn't be nearer the real one than the gap without."], "caution": "Some of these results are doubtful; see the notes after them.", "structure": {"cell": {"a": 4.403, "b": 16.458, "c": 7.62}, "sites": [["Ca", "4a", 0, 0.0389, 0], ["Ca", "4a", 0, 0.2107, 0.368], ["Mg", "4a", 0, 0.4003, 0.1655], ["Sb", "4a", 0, 0.4319, 0.7937], ["As", "4a", 0, 0.1758, 0.7544]], "relaxed_in": "r²SCAN+rVV10", "starting_structure": "a calculated one from the Open Quantum Materials Database"}, "values": {"electronic_permittivity": 8.28, "refractive_index": 2.88, "principal_refractive_indices": [2.868, 2.88, 2.886], "birefringence": 0.018, "reflectance_below_the_gap": 0.235, "electronic_polarisability_Å3_per_formula_unit": 23.3, "electronic_permittivity_tensor": [[8.29, 0, 0], [0, 8.33, 0], [0, 0, 8.23]], "born_charges_e": [{"site": "Ca1", "mean": 2.02, "tensor": [[2.22, 0, 0], [0, 1.48, -0.1], [0, -0.06, 2.36]]}, {"site": "Ca2", "mean": 2.35, "tensor": [[2.34, 0, 0], [0, 2.92, -0.38], [0, -0.33, 1.8]]}, {"site": "Mg", "mean": 1.68, "tensor": [[1.84, 0, 0], [0, 1.46, -0.06], [0, 0.17, 1.73]]}, {"site": "Sb", "mean": -2.94, "tensor": [[-3.04, 0, 0], [0, -2.66, 0.47], [0, 0.12, -3.12]]}, {"site": "As", "mean": -3.11, "tensor": [[-3.36, 0, 0], [0, -3.19, -0.3], [0, -0.04, -2.77]]}]}, "ground_state": {"method": "r²SCAN+rVV10", "program": "dft", "energy_above_hull_meV_per_atom": 11, "magnetic_order": "none"}, "notes_on_the_results": {"notes": ["Those differ slightly, which adds to the error of any difference between the runs, and can by itself fail a check.", "The field's first k-mesh was too coarse, so HSE06's response is from a finer one.", "Where the gap without exact exchange is narrow or closed, as it is here, HSE06's electronic permittivity can be far off."]}, "run_times": {"this_property": ["HSE06 single point (10 atoms, 24 k-points): 20 s on 16 vCPUs (Intel Xeon).", "HSE06 DFPT permittivity and Born charges with their ground state (10 atoms, 24 k-points): 17 min on 16 vCPUs (Intel Xeon).", "r²SCAN DFPT permittivity and Born charges with their ground state (10 atoms, 24 k-points): 3.4 min on 4 vCPUs (Intel Xeon).", "r²SCAN DFPT permittivity and Born charges with their ground state (10 atoms, 48 k-points, 162-point k-mesh for the density and further k-points of its own for the field's response): 82 s on 16 vCPUs (AMD EPYC).", "HSE06 DFPT permittivity and Born charges with their ground state (10 atoms, 80 k-points, further k-points of its own for the field's response): 6.8 min on 32 vCPUs (Intel Xeon).", "Together these used 9.0 vCPU-hours."]}}